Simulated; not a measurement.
{"formula": "CaMnO3", "space_group": "Cmcm", "property": "refractive index and optical absorption", "method": {"name": "r²SCAN+U by independent particles, moved to HSE06's gap, without excitons, local fields, phonons or spin–orbit coupling", "program": "dft", "known_error": "We have no test on magnets, and in our tests on 54 other crystals with direct gaps over 1.2 eV, it missed the refractive index measured below the gap by 3% on average."}, "notes": ["In a magnet one shift for all transitions is crude, and those within an ion's own shell, which colour many such crystals, are missing.", "The onsets share the error of HSE06's gap. In our tests on 44 magnetic insulators of 3d metals, HSE06 missed the measured gap, mostly an edge of absorption, by 0.7 eV on average, and was usually too wide.", "Coordinates of k are in the reciprocal axes of the conventional cell.", "The remaining notes are on the crystal's structure and ground state.", "In our tests on oxides, the gap in r²SCAN with a U missed measured ones by 0.5 eV on average, and was about as often too wide as too narrow.", "r²SCAN+U can choose the wrong magnetic order, or give one to a crystal that really has none."], "caution": "The crystal's structure or ground state is in some doubt; see the notes after the results.", "values": {"refractive_index_at_long_wavelengths": 2.37, "electronic_permittivity": 5.61, "refractive_index_at_589_nm": 2.51, "refractive_index_at_589_nm_by_polarisation": {"along a": 2.56, "along b": 2.34, "along c": 2.62}, "birefringence_at_long_wavelengths": 0.198, "birefringence_at_589_nm": 0.286, "abbe_number": 11, "onset_of_direct_absorption_at_1_per_μm_eV": 3.18, "onset_above_band_gap_eV": 0.46, "onset_of_direct_absorption_at_10_per_μm_eV": 3.25, "direct_absorption_at_589_nm_per_μm": 0, "efficiency_of_an_ideal_solar_cell_0.5_μm_thick_by_direct_absorption_percent": 2.7}, "structure": {"cell": {"a": 2.936, "b": 9.818, "c": 7.163}, "sites": [["Ca", "4c", 0, 0.2568, 0.25], ["Mn", "4a", 0, 0, 0], ["O", "4c", 0, 0.9361, 0.25], ["O", "8f", 0, 0.3755, 0.548]], "relaxed_in": "r²SCAN+U (U = 1.7 eV on Mn)", "starting_structure": "a calculated one from the Open Quantum Materials Database"}, "ground_state": {"method": "r²SCAN+U", "program": "dft", "energy_above_hull_meV_per_atom": 44, "magnetic_order": "ferromagnetic"}, "notes_on_the_results": {"notes": ["Every transition is moved up by 1.26 eV, which makes the least direct gap 2.79 eV, as in HSE06. The band gap in HSE06 is 2.73 eV, and without phonons nothing is absorbed between the two.", "The transition across r²SCAN+U's least direct gap, at the zone-boundary point k = (0, 1, 0), is forbidden or nearly so: its Kane energy 2|p|²/m is under 0.01 eV. The first transition at that point whose mean Kane energy is 1 eV or more lies 0.67 eV higher.", "Direct absorption that is under 1 per μm, but can still matter in a thick piece, begins at the least direct gap of 2.79 eV.", "Some polarisation reaches 1 per μm at 3.16 eV, and at 3.39 eV all of them do, a spread of 0.23 eV. By axis, it is first reached at 3.30 eV along a, 3.39 eV along b and 3.16 eV along c.", "Up to 10 eV, the mean ε₂, smoothed by 0.1 eV, has peaks of 8.4 at 5.3 eV and 4.0 at 7.9 eV.", "Sunlight (AM1.5G) offers 3.7 mA/cm² above the band gap of 2.73 eV, of which a film 500 nm thick on a mirror, with no reflection at its front, absorbs 1.2 by direct transitions. With only the radiative loss of a perfect absorber with that gap, a film's efficiency would be 2.7%.", "The remaining notes are on the crystal's structure and ground state.", "Another structure of this formula, one from the Materials Project in space group Pnma, lies 32 meV per atom below the crystal."]}, "run_times": {"this_property": ["HSE06 single point with band energies (10 atoms, 96 k-points, bands at 1 k-point, spin-polarised): 13 s on 16 vCPUs (AMD EPYC).", "r²SCAN+U single point with independent-particle optics (10 atoms, 432 k-points, 216-point k-mesh for the optics, 92 bands, k·p interpolation between the k-points, spin-polarised): 94 s on 4 vCPUs (Intel Xeon).", "r²SCAN+U single point with independent-particle optics (10 atoms, 432 k-points, 1 k-point for the optics, 34 empty bands, spin-polarised): 71 s on 4 vCPUs (Intel Xeon).", "Together these used 14 vCPU-minutes."]}}